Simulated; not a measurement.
{"formula": "LuTa3O9", "space_group": "P2_1/m", "property": "Seebeck coefficient against doping and temperature", "of": {"carriers": "holes"}, "method": {"name": "Boltzmann equation at a constant relaxation time, on r²SCAN's bands with spin–orbit coupling", "program": "The DFT code and BoltzTraP2 26.3.1", "known_error": "In our only tests with gaps over 1 eV in r²SCAN, on three oxides and TiCoSb, whose gaps reach 2.2 eV, it fell short of all 14 measured coefficients, typically by a third. Our checks add no k-points between the lines that a note describes, so a value can occasionally be off by several times what they show, above all where many bands cross near an edge, as in a supercell."}, "notes": ["r²SCAN puts lutetium's filled 4f level too high, which may make the holes too heavy. In our tests on 66 wide-gap oxides of Lu, their conductivity mass in r²SCAN was typically 1.5 times that on HSE06's bands, and in 20 it was over twice that.", "Each mass is that of one parabolic band with as many holes and the same conductivity or Seebeck coefficient.", "The values without an axis are for grains of all orientations side by side. In so low a symmetry the axes are the conductivity's principal ones, which are found anew at each doping and temperature.", "While one sign of carrier conducts, the coefficient depends on how the relaxation time changes with energy, and not on its length. The second set of values has scattering in proportion to the density of states, which in doped crystals missed measurements by more, nearly always falling short, and sometimes had the wrong sign.", "Doping only moves the Fermi level in the static crystal's bands, which is crude at 10²¹ per cm³. Phonon drag and polarons are left out, and whether the crystal can be so doped or so heated isn't calculated.", "The remaining notes are on the crystal's structure and ground state.", "In a wide-gap oxide of Ti, V, Nb, Ta, Mo or W, the gap in r²SCAN is typically 0 to 15% below the measured edge of absorption, by our tests."], "caution": "Some of these results are doubtful; see the notes after them.", "values": {"net_doping_per_cm3": [1e+18, 1e+19, 1e+20, 1e+21], "seebeck_coefficient_microvolt_per_K": {"300 K": [748, 550, 354, 166], "600 K": [816, 617, 419, 222], "900 K": [850, 651, 453, 255]}, "seebeck_coefficient_with_scattering_by_density_of_states_microvolt_per_K": {"300 K": [633, 435, 245, 103], "600 K": [756, 558, 361, 174], "900 K": [810, 612, 414, 219]}, "seebeck_coefficient_by_axis_microvolt_per_K": {"best conducting": {"300 K": [758, 560, 363, 172], "600 K": [822, 623, 425, 227], "900 K": [854, 655, 457, 258]}, "second": {"300 K": [727, 529, 333, 151], "600 K": [798, 600, 401, 204], "900 K": [832, 634, 436, 237]}, "third": {"300 K": [736, 538, 342, 157], "600 K": [811, 613, 415, 219], "900 K": [855, 656, 458, 262]}}, "conductivity_over_relaxation_time_1e18_per_ohm_m_s": {"300 K": [0.011, 0.11, 1.1, 9.6], "600 K": [0.0072, 0.072, 0.71, 6.6], "900 K": [0.0052, 0.052, 0.51, 4.9]}, "conductivity_over_relaxation_time_by_axis_1e18_per_ohm_m_s": {"best conducting": {"300 K": [0.022, 0.22, 2.2, 20], "600 K": [0.015, 0.15, 1.5, 14], "900 K": [0.011, 0.11, 1.1, 10]}, "second": {"300 K": [0.0078, 0.078, 0.76, 6.2], "600 K": [0.0044, 0.044, 0.43, 3.9], "900 K": [0.0029, 0.029, 0.29, 2.7]}, "third": {"300 K": [0.0035, 0.035, 0.34, 2.9], "600 K": [0.0021, 0.021, 0.21, 1.9], "900 K": [0.0015, 0.015, 0.15, 1.4]}}, "fermi_level_below_the_valence_band_top_eV": {"300 K": [-0.15, -0.09, -0.03, 0.04], "600 K": [-0.38, -0.26, -0.14, -0.01], "900 K": [-0.62, -0.44, -0.27, -0.08]}, "conductivity_mass_in_electron_masses": {"300 K": [2.6, 2.6, 2.6, 2.9], "600 K": [3.9, 3.9, 4.0, 4.2], "900 K": [5.4, 5.5, 5.5, 5.8]}, "seebeck_mass_in_electron_masses": {"300 K": [7.2, 7.2, 7.2, 7.1], "600 K": [6.1, 6.1, 6.0, 5.8], "900 K": [5.3, 5.3, 5.2, 5.1]}, "highest_power_factor_over_relaxation_time_1e10_W_per_m_K2_s": {"300 K": 27, "600 K": 33, "900 K": 32}, "doping_at_that_power_factor_per_cm3": {"300 K": 9e+20, "600 K": 1e+21, "900 K": 1e+21}, "seebeck_coefficient_at_that_power_factor_microvolt_per_K": {"300 K": 175, "600 K": 222, "900 K": 255}, "gap_of_these_bands_eV": 3.88}, "structure": {"cell": {"a": 5.192, "b": 7.406, "c": 8.219, "beta": 92.52}, "sites": [["Lu", "2e", 0.0325, 0.25, 0.4344], ["Ta", "2a", 0, 0, 0], ["Ta", "4f", 0.4715, 0.0079, 0.6968], ["O", "2e", 0.1049, 0.25, 0.9771], ["O", "2e", 0.3269, 0.25, 0.651], ["O", "2e", 0.4158, 0.25, 0.313], ["O", "4f", 0.1443, 0.5673, 0.7829], ["O", "4f", 0.2557, 0.5461, 0.4669], ["O", "4f", 0.3292, 0.5588, 0.1187]], "relaxed_in": "r²SCAN", "starting_structure": "a calculated one from the Materials Project"}, "ground_state": {"method": "r²SCAN", "program": "dft", "energy_above_hull_meV_per_atom": 5, "magnetic_order": "none"}, "notes_on_the_results": {"notes": ["The bands have a gap of 3.88 eV, against a gap of 3.94 eV without spin–orbit coupling.", "Within 0.3 eV of their top, the valence bands have maxima at Γ (one valley), at a point near k = (0.15, 0.42, −0.15) (2 valleys, 0.02 eV lower), at a point near k = (0.22, 0.5, −0.38) (one valley, 0.13 eV lower), at the zone-boundary point k = (0, 0.5, 0) (one valley, 0.14 eV lower) and further off at other points. Here k is in the reciprocal axes of the conventional cell. Valleys with a barrier of under 15 meV between them count as one. Where two bands cross, the interpolation can make the crossing look like a valley.", "The sums count the calculated bands' states within 1.2 eV of the band edges, with BoltzTraP2's limit on the Fermi function's argument (fd._FD_XMAX) set to 60. For the second set, our script finds the mean squared velocity at each energy in bins of 0.005 meV, on up to eight randomly shifted k-meshes.", "BoltzTraP2 interpolated the bands from 812 k-points that symmetry leaves distinct, and misses further points near the edges by about 1 meV. The crystal's lattice planes lie up to 8.2 Å apart, so each k-point near a band edge was put on a line of 12 across the zone, at right angles to those planes. As a check, the sums were repeated with lines of half as many, and with a Fourier series that is smoother from one line to the next, each time with other random shifts. That changes the given tables of Seebeck coefficients and conductivities by 3% or less, with a coefficient's size taken as at least 86 μV/K and at most 500.", "The highest power factor is sought among the dopings of 10¹⁷ to 10²¹ per cm³ that give the coefficient the carriers' own sign, and leave the Fermi level within 0.5 eV of the gap. At 600 and 900 K it is still rising at one of those limits.", "The remaining notes are on the crystal's structure and ground state.", "Learned potentials relaxed some other structures of this formula and put them higher, and DFT didn't calculate them, so one may still be lower."]}, "run_times": {"this_property": ["r²SCAN+SOC single point with band energies, 4 runs (26 atoms, 36 k-points): from 33 s (bands at 64 k-points) to 85 s (bands at 116 k-points) on 16 vCPUs (AMD EPYC), summing to 4.0 min.", "r²SCAN+SOC single point with band energies, 4 runs (26 atoms, 36 k-points): from 1.8 min (bands at 130 k-points) to 5.1 min (bands at 129 k-points) on 16 vCPUs (Intel Xeon), summing to 13 min.", "BoltzTraP2, band interpolation and Boltzmann transport, 3 runs (26 atoms, 27 bands): from 35 s to 39 s (both of those: 812 irreducible k-points) on 4 vCPUs (AMD EPYC), summing to 1.8 min.", "BoltzTraP2, band interpolation and search for valleys (26 atoms, 27 bands, 301 irreducible k-points): 3 s on 4 vCPUs (AMD EPYC).", "Together these used 4.8 vCPU-hours."]}}